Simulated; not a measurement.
{"material": "amorphous SiO₂/largely crystalline HfO₂ with an oxide layer of 75% Po and 25% Ga", "family": "dipole layers between amorphous silica and largely crystalline hafnia", "design": {"dopant": "Po", "codopant": "Ga", "share": 25}, "added_cations_1e14_per_cm2": {"Ga": 1.81, "Po": 5.44}, "method": "Learned potentials made this structure. NEP89 quenched the two films, and PET-MAD relaxed them, and then, with every mass set to 25 u, melted the middle of the stack at 5000 K, held it at 3200 K for 4.5 ps, cooled it to 1400 K in 9 ps and then to 100 K, and relaxed it. r²SCAN at 500 eV (PAW, Γ point, dipole correction) then relaxed it for up to 12 steps, towards 0.12 eV/Å. Atoms tagged 0 stayed where the potentials put them, and those tagged 2 moved as one body. The undoped stacks' and crystalline oxides' values were calculated beforehand in the DFT code, with the same PAW files. A threshold shift is the vacuum step of a blank, which is the same stack with a layer of HfO₂, less this stack's.", "check_against_measurements": "This method missed its check: for six elements, differences between mean shifts were 0.32 V off, where 0.25 was allowed and predicting no change gives 0.44. That supports a large change's direction, and not its size. The other quantities are unchecked. No measured shift was compared for Ga. No measured shift was compared for Po.", "limits": "There is no silicon channel, gate metal or fixed charge, and the layer was put at the interface by hand. The potentials have no explicit long-range electrostatics. PET-MAD's energies favour large dipoles more than r²SCAN's do, so it probably exaggerates differences between layers. The slab's free faces can set its gap. The melt's height is fixed by an assumed volume for each oxide, which the added thickness mostly repeats.", "note": "This is one small glass. Its step scatters from glass to glass by 0.6 to 1.2 V, depending on the layer, so only the mean of many is a prediction. A state's shares are as the DFT code divides it among the atoms, and another division would give other shares.", "zero_of_the_shifts": "The blank only adds HfO₂ to HfO₂, which should shift nothing, yet its vacuum step lies 0.26 ± 0.05 V from that of the stack with no layer, for an unknown cause. So the zero of these shifts is unsure by about that much, and those from the blank were mostly more negative than the measured ones.", "threshold_shift_of_all_cells_V": {"mean": -0.705, "standard_error": 0.066, "cells": 123, "mean_from_the_stack_with_no_layer": -0.446}, "left_out_of_the_mean_because": "the gap was under 0.2 eV", "r2SCAN": {"vacuum_step_hafnia_less_silica_eV": -1.081, "slab_gap_eV": 0.049, "highest_filled_state_shares": {"O": 0.38, "Si": 0.02, "Hf": 0.0, "Po": 0.59, "Ga": 0.0}, "lowest_empty_state_shares": {"O": 0.48, "Si": 0.01, "Hf": 0.03, "Po": 0.47, "Ga": 0.01}, "threshold_shift_V": -0.186, "largest_force_left_eV_per_angstrom": 0.716, "dopants": {"Ga": {"effective_coordination_number": 3.99, "oxygen_bond_angstrom": 1.877, "share_of_its_oxygens_on_Si": 0.12, "share_of_its_oxygens_on_Hf": 0.5}, "Po": {"effective_coordination_number": 3.81, "oxygen_bond_angstrom": 2.121, "share_of_its_oxygens_on_Si": 0.52, "share_of_its_oxygens_on_Hf": 0.33}}, "Si_O_Si_bridges": 39, "oxygens_on_one_Si": 18, "O_O_bonds": 1}, "structure_from_the_learned_potentials": {"cell_angstrom": [10.5, 10.5, 29.0], "elements": "O O Si O O O O O O Si Si O Si Si Si O O O Si O O O Si O O O Si Si O O Si O O O Si O Si O O Si O O O O O Si O Si O Si Si O O Si Si Si O O O O O Si O O O O Si Si O O O O Hf O O Hf Hf O O Hf O O O Hf O O O O O O O O O Hf O O O Hf Hf O O Hf O Hf O O Hf O Hf O Hf O O O Hf O Hf Hf O O O O O Hf Hf O Hf Hf Hf Hf O O O O O O Hf O O O O Hf O O Po O O O O O O Ga O Po Po O Po O O Ga Po O Po O O O O", "tags": "01111011100000101111101111100001011011100010001001100011011011101101010121122121111122211211222211222111122221212111122222112112111111221122222211111111111111111111111", "positions_angstrom": [[4.499, 5.243, 7.926], [2.014, 2.726, 9.636], [5.75, 2.785, 10.561], [7.478, 8.484, 12.444], [9.341, 9.458, 10.647], [5.368, 9.921, 7.756], [1.265, 10.233, 11.862], [0.26, 4.546, 13.445], [8.447, 7.06, 10.615], [0.792, 3.009, 8.576], [7.914, 2.068, 6.302], [8.447, 5.785, 8.435], [2.76, 0.124, 5.562], [0.438, 2.083, 5.791], [9.131, 5.8, 9.913], [2.792, 8.955, 5.148], [1.232, 8.131, 10.239], [0.233, 5.872, 9.861], [9.22, 9.073, 14.732], [7.508, 1.159, 13.765], [9.506, 1.858, 11.892], [0.823, 3.657, 5.407], [5.141, 8.546, 10.398], [5.57, 1.369, 9.7], [6.682, 9.048, 10.045], [4.311, 3.047, 14.47], [1.654, 5.326, 13.31], [3.788, 9.513, 7.949], [1.086, 4.467, 7.857], [6.609, 2.054, 5.297], [2.963, 7.455, 5.979], [5.137, 6.964, 9.987], [4.731, 3.863, 5.672], [4.86, 2.564, 11.936], [4.397, 5.576, 9.503], [4.02, 1.155, 5.143], [1.519, 6.561, 10.552], [1.978, 5.897, 14.809], [2.865, 2.189, 16.674], [8.201, 5.135, 6.978], [9.337, 1.757, 5.549], [6.716, 5.608, 6.409], [3.567, 0.026, 14.846], [8.079, 3.522, 7.006], [2.84, 0.066, 7.181], [6.01, 0.874, 8.171], [5.176, 4.242, 10.099], [5.057, 2.26, 5.829], [9.622, 5.495, 6.208], [8.951, 2.961, 10.803], [3.694, 3.02, 13.0], [3.342, 8.028, 7.456], [1.396, 0.926, 5.101], [5.08, 5.308, 6.396], [0.462, 9.502, 10.587], [4.35, 7.839, 16.043], [7.493, 1.018, 7.492], [2.54, 1.811, 12.787], [2.896, 4.392, 12.748], [1.676, 6.366, 5.996], [2.85, 5.851, 9.945], [7.991, 8.566, 10.913], [9.891, 2.875, 9.459], [4.261, 6.503, 5.598], [3.872, 9.343, 9.602], [9.414, 10.092, 13.447], [0.707, 5.04, 6.345], [9.087, 1.253, 13.381], [0.707, 1.94, 7.373], [1.54, 6.478, 12.166], [5.08, 1.998, 7.442], [7.352, 2.713, 10.669], [9.143, 4.755, 22.36], [5.864, 10.149, 19.868], [3.557, 0.079, 18.019], [3.892, 2.168, 23.465], [7.392, 2.169, 23.467], [8.33, 3.487, 13.547], [5.641, 6.117, 23.84], [2.177, 8.978, 18.329], [2.147, 10.179, 20.187], [7.468, 8.181, 17.897], [7.737, 8.329, 14.963], [9.258, 9.15, 18.388], [0.388, 8.892, 22.084], [9.144, 3.313, 23.889], [3.891, 8.891, 22.081], [9.615, 7.834, 19.767], [0.271, 5.472, 17.816], [3.895, 6.169, 21.881], [10.286, 2.458, 18.381], [9.25, 5.899, 15.723], [7.386, 8.89, 22.082], [9.136, 10.004, 22.367], [7.389, 6.171, 21.881], [9.137, 0.869, 23.839], [2.057, 5.082, 20.311], [7.232, 6.604, 16.318], [5.639, 10.007, 22.37], [7.396, 3.641, 22.073], [2.14, 3.31, 23.883], [0.618, 1.199, 19.803], [9.44, 4.828, 20.088], [9.167, 4.184, 18.214], [3.917, 4.743, 18.325], [0.392, 6.172, 21.88], [5.644, 4.757, 22.358], [5.64, 0.872, 23.846], [0.388, 7.414, 23.47], [0.543, 10.488, 18.174], [3.89, 7.415, 23.47], [7.729, 3.024, 19.222], [9.136, 8.559, 23.894], [5.489, 5.136, 20.257], [0.35, 6.294, 19.795], [4.346, 7.907, 19.0], [5.981, 4.015, 18.741], [0.39, 2.168, 23.464], [2.139, 6.115, 23.836], [3.894, 3.639, 22.071], [2.14, 0.868, 23.837], [0.388, 0.92, 21.88], [0.995, 0.088, 9.462], [7.373, 1.113, 19.703], [7.386, 7.415, 23.471], [2.022, 7.471, 19.567], [3.695, 6.146, 19.804], [2.139, 10.002, 22.365], [9.717, 1.346, 16.733], [0.599, 6.737, 16.086], [7.426, 5.237, 17.802], [10.113, 1.676, 14.611], [2.268, 2.264, 19.769], [0.411, 8.144, 17.489], [3.897, 0.92, 21.882], [2.139, 8.558, 23.892], [3.783, 1.089, 19.785], [9.455, 9.924, 16.102], [7.387, 0.921, 21.883], [0.392, 3.64, 22.069], [5.637, 8.562, 23.899], [2.143, 4.754, 22.358], [9.14, 6.117, 23.838], [5.642, 3.315, 23.884], [2.532, 0.944, 10.563], [10.424, 7.998, 14.65], [9.163, 0.022, 20.191], [5.423, 2.171, 19.446], [1.634, 1.94, 15.931], [5.167, 6.519, 16.541], [8.893, 4.598, 11.014], [4.446, 0.443, 16.417], [5.424, 3.505, 16.804], [1.685, 0.495, 14.258], [3.622, 4.234, 16.305], [2.795, 7.919, 16.551], [5.984, 9.292, 13.656], [8.455, 2.884, 16.477], [6.085, 1.027, 16.007], [5.825, 8.814, 18.51], [6.763, 2.746, 15.049], [6.929, 5.461, 14.731], [8.772, 5.405, 13.615], [4.79, 8.952, 11.926], [8.209, 0.52, 17.981], [4.653, 7.894, 14.424], [5.188, 9.118, 16.675]]}, "structure_after_r2SCAN": {"cell_angstrom": [10.5, 10.5, 29.0], "elements": "O O Si O O O O O O Si Si O Si Si Si O O O Si O O O Si O O O Si Si O O Si O O O Si O Si O O Si O O O O O Si O Si O Si Si O O Si Si Si O O O O O Si O O O O Si Si O O O O Hf O O Hf Hf O O Hf O O O Hf O O O O O O O O O Hf O O O Hf Hf O O Hf O Hf O O Hf O Hf O Hf O O O Hf O Hf Hf O O O O O Hf Hf O Hf Hf Hf Hf O O O O O O Hf O O O O Hf O O Po O O O O O O Ga O Po Po O Po O O Ga Po O Po O O O O", "tags": "01111011100000101111101111100001011011100010001001100011011011101101010121122121111122211211222211222111122221212111122222112112111111221122222211111111111111111111111", "positions_angstrom": [[4.499, 5.243, 7.926], [2.169, 2.822, 9.352], [5.82, 2.756, 10.56], [7.472, 8.341, 12.557], [9.444, 9.256, 10.879], [5.368, 9.921, 7.756], [1.361, 10.008, 12.196], [0.384, 4.44, 13.54], [8.386, 6.942, 10.682], [0.792, 3.009, 8.576], [7.914, 2.068, 6.302], [8.447, 5.785, 8.435], [2.76, 0.124, 5.562], [0.438, 2.083, 5.791], [9.167, 5.782, 9.912], [2.792, 8.955, 5.148], [1.389, 8.127, 10.395], [0.26, 5.97, 9.83], [9.461, 9.029, 14.832], [7.612, 1.181, 13.77], [9.509, 1.766, 11.897], [0.823, 3.657, 5.407], [5.167, 8.499, 10.382], [5.701, 1.355, 9.703], [6.745, 9.002, 10.158], [4.798, 3.352, 14.472], [1.796, 5.177, 13.34], [3.788, 9.513, 7.949], [1.086, 4.467, 7.857], [6.609, 2.054, 5.297], [2.963, 7.455, 5.979], [5.202, 6.9, 10.012], [4.731, 3.863, 5.672], [5.048, 2.537, 11.991], [4.432, 5.537, 9.512], [4.02, 1.155, 5.143], [1.582, 6.537, 10.584], [2.199, 5.763, 14.822], [3.104, 2.065, 16.515], [8.201, 5.135, 6.978], [9.337, 1.757, 5.549], [6.716, 5.608, 6.409], [3.654, -0.361, 14.944], [8.079, 3.522, 7.006], [2.84, 0.066, 7.181], [6.01, 0.874, 8.171], [5.191, 4.195, 10.099], [5.057, 2.26, 5.829], [9.622, 5.495, 6.208], [9.016, 2.932, 10.846], [3.982, 2.98, 13.134], [3.342, 8.028, 7.456], [1.396, 0.926, 5.101], [5.08, 5.308, 6.396], [0.585, 9.46, 10.845], [4.643, 7.789, 16.091], [7.493, 1.018, 7.492], [3.033, 1.661, 13.298], [2.995, 4.211, 12.781], [1.676, 6.366, 5.996], [2.893, 5.816, 9.965], [8.033, 8.465, 11.028], [9.944, 2.833, 9.495], [4.261, 6.503, 5.598], [3.956, 9.245, 9.575], [9.454, 9.995, 13.516], [0.707, 5.04, 6.345], [9.187, 1.139, 13.388], [0.707, 1.94, 7.373], [1.6, 6.311, 12.195], [5.08, 1.998, 7.442], [7.422, 2.776, 10.665], [9.493, 4.838, 22.371], [6.169, 10.207, 19.871], [3.863, 0.074, 18.053], [4.242, 2.251, 23.476], [7.742, 2.252, 23.478], [8.398, 3.547, 13.472], [5.991, 6.2, 23.851], [2.515, 8.971, 18.391], [2.492, 10.231, 20.218], [7.769, 8.235, 17.956], [8.072, 8.225, 15.094], [9.578, 9.194, 18.438], [0.738, 8.974, 22.095], [9.494, 3.396, 23.9], [4.241, 8.974, 22.092], [9.917, 7.881, 19.823], [0.619, 5.481, 17.841], [4.245, 6.252, 21.893], [10.642, 2.485, 18.389], [9.578, 5.906, 15.747], [7.736, 8.972, 22.093], [9.486, 10.086, 22.378], [7.739, 6.254, 21.893], [9.487, 0.952, 23.85], [2.4, 5.141, 20.32], [7.563, 6.64, 16.366], [5.989, 10.09, 22.381], [7.746, 3.723, 22.084], [2.49, 3.393, 23.894], [0.973, 1.243, 19.803], [9.789, 4.874, 20.11], [9.514, 4.195, 18.24], [4.243, 4.83, 18.343], [0.742, 6.254, 21.891], [5.994, 4.84, 22.369], [5.99, 0.955, 23.857], [0.738, 7.497, 23.481], [0.873, 10.492, 18.215], [4.24, 7.498, 23.481], [8.068, 3.064, 19.26], [9.486, 8.642, 23.905], [5.83, 5.211, 20.271], [0.673, 6.355, 19.799], [4.614, 7.994, 18.998], [6.318, 4.073, 18.774], [0.74, 2.25, 23.475], [2.489, 6.198, 23.847], [4.244, 3.722, 22.083], [2.49, 0.951, 23.848], [0.738, 1.003, 21.892], [0.899, 0.108, 9.752], [7.7, 1.16, 19.709], [7.736, 7.498, 23.482], [2.345, 7.546, 19.704], [4.024, 6.214, 19.831], [2.489, 10.085, 22.376], [10.082, 1.368, 16.718], [0.927, 6.739, 16.125], [7.78, 5.254, 17.852], [10.248, 1.597, 14.566], [2.634, 2.291, 19.723], [0.74, 8.126, 17.572], [4.247, 1.003, 21.894], [2.489, 8.641, 23.904], [4.14, 1.112, 19.788], [9.77, 9.925, 16.164], [7.737, 1.004, 21.894], [0.742, 3.723, 22.081], [5.987, 8.644, 23.91], [2.493, 4.837, 22.369], [9.49, 6.2, 23.849], [5.992, 3.398, 23.896], [2.232, 1.381, 10.789], [10.763, 8.049, 14.722], [9.502, 0.083, 20.21], [5.756, 2.24, 19.492], [1.797, 1.797, 15.94], [5.515, 6.52, 16.621], [9.054, 4.576, 11.034], [4.558, 0.448, 16.37], [5.714, 3.508, 16.874], [1.825, 0.315, 14.214], [3.937, 4.276, 16.358], [3.086, 7.768, 16.61], [5.949, 9.232, 13.576], [8.815, 2.907, 16.506], [6.157, 1.049, 15.886], [6.111, 8.886, 18.484], [7.043, 2.771, 15.113], [7.209, 5.439, 14.829], [8.986, 5.403, 13.655], [4.814, 8.861, 11.952], [8.533, 0.568, 18.003], [4.931, 7.733, 14.46], [5.448, 9.104, 16.66]]}, "run_times": ["melt and quench of 2 cells with the learned potential PET-MAD, 64 runs (167 atoms): 2,151 to 11,276 s each on 4 vCPUs (AMD EPYC, Intel Xeon).", "r²SCAN relaxation, 127 runs (167 atoms): 520 to 3,984 s each on 16 vCPUs (AMD EPYC, Intel Xeon).", "HSE06 single point, 4 runs (167 atoms): 663 to 1,108 s each on 16 vCPUs (AMD EPYC, Intel Xeon)."]}